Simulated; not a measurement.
{"formula": "Rb2MgSe2", "space_group": "Ibam", "property": "band gap", "method": {"name": "HSE06, without phonons or spin–orbit coupling, but for the values that name the coupling", "program": "dft", "known_error": "In our tests on 150 semiconductors to which it gave 1 to 4 eV, HSE06 missed the measured gap by 0.3 eV on average, and was up to about 1 eV too narrow in ionic ones."}, "notes": ["Coordinates of k are in the reciprocal axes of the conventional cell."], "values": {"band_gap_eV": 3.24, "gap_type": "indirect", "valence_top_at": "zone-boundary point k = (0, 1, 0)", "conduction_bottom_at": "Γ", "least_direct_gap_eV": 3.51, "least_direct_gap_at": "Γ", "band_gap_with_spin_orbit_eV": 3.23}, "structure": {"cell": {"a": 7.317, "b": 13.668, "c": 6.628}, "sites": [["Rb", "8j", 0.1586, 0.3523, 0], ["Mg", "4a", 0, 0, 0.25], ["Se", "8j", 0.1913, 0.1027, 0]], "relaxed_in": "r²SCAN+rVV10", "starting_structure": "a calculated one, made by putting other elements into a structure from the Materials Project or the Crystallography Open Database and relaxing it with the learned potential PET-OMat"}, "ground_state": {"method": "r²SCAN+rVV10", "program": "dft", "energy_above_hull_meV_per_atom": 0, "band_gap_eV": 2.8, "magnetic_order": "none"}, "notes_on_the_results": {"notes": ["The gap with spin–orbit coupling is HSE06's, less the 0.01 eV that the coupling takes from the gap in r²SCAN on this structure."]}, "run_times": {"this_property": ["HSE06 single point with band energies (10 atoms, 32 k-points, bands at 3 k-points): 12 s on 16 vCPUs (AMD EPYC).", "r²SCAN single point, 2 runs (10 atoms): 8 s (32 k-points) and 15 s (135 k-points) on 4 vCPUs (Intel Xeon).", "r²SCAN single point with band energies, 3 runs (10 atoms, 32 k-points): from 10 s (bands at 11 k-points) to 21 s (bands at 61 k-points) on 4 vCPUs (Intel Xeon), summing to 45 s.", "r²SCAN+SOC single point with band energies (10 atoms, 32 k-points, with a search for the band edges over many further k-points): 22 s on 16 vCPUs (Intel Xeon).", "Together these used 14 vCPU-minutes.", "Of these, the runs added for a study of the band edges with spin–orbit coupling (methods run: r²SCAN, r²SCAN+SOC) used 10 vCPU-minutes.", "A calculation may also rest on runs that weren't added for it."]}}